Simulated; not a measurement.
{"material": "amorphous InLuO₃ on GaN", "family": "amorphous insulators on GaN and silicon carbide", "design": {"channel": "GaN", "host": "Lu", "guest": "In", "share": 0.5, "nitrogen": 0}, "what": "one cell of amorphous InLuO₃", "formula": "In22Lu22O66", "method": "Quenched from the melt with the learned potential PET-MAD, which also gave the vibrations, and relaxed with its cell in r²SCAN (our DFT code). The gap with vibrations is from one snapshot, so its difference from the gap at rest is noisy. A gap is at Γ. It passes over one filled level for every 20 anions, and up to as many empty ones that are spread over fewer than ten atoms. The optical permittivity is from r²SCAN in VASP.", "check_against_measurements": {"summary": "Barriers for holes were compared with 18 photoemission values from three groups, mostly of simple oxides on GaN. A change of insulator within one group's values was 0.63 eV off, against 1.03 eV for predicting no change, but among the metal oxides alone it was hardly better than predicting no change. Barriers for electrons failed the same check (1.6 eV off, no better than no change), and oxynitrides, the interface's own dipole and the other properties are unchecked.", "properties": {"barrier for holes": {"bar": "missed, with an error in a change of 0.63 eV, where 0.5 was allowed and predicting no change gives 1.03", "least_change_taken_as_resolved": "0.65 eV"}}, "failed": {"barrier for electrons": "an error in a change of 1.63 eV, against a bar of 0.50 and 1.60 for predicting no change"}}, "known_limit": "Against 12 measured cases on GaN and SiC, ten of this method's conduction edges were within about 0.8 eV, as often high as low. MgO's was about 3 eV too low, and that of an oxide of Al and Ti 1.5 eV too high. So a change in the barrier for electrons between insulators was no better than predicting none.", "caveats": ["By our own rule, a cell is partly crystallised if its cations' strongest Bragg peak is over half a perfect crystal's. Glassy ones have 0.15 to 0.4 of it, and some lie between.", "The hybrid's gaps of these glasses can miss those of real films by about 2 eV either way. Silica's is 9.9 eV against a measured 8.9 (Afanas'ev and Stesmans, 2000), and MgO's barriers on GaN are 2.3 eV for holes and 0.1 for electrons, against a measured 1.2 and 2.8 (Supardan and colleagues, 2019)."], "quench_ps": 14.1, "partly_crystallised": false, "density_g_cm3": 7.95, "optical_permittivity_zz": 3.967, "gap_ev": {"r2scan": 2.174, "hse06": 3.214, "dielectric_dependent_pbe0": 3.962, "dielectric_dependent_pbe0_with_vibrations": 3.707}, "cations": {"In": {"anions_around": 5.273, "median_bond_angstrom": 2.15}, "Lu": {"anions_around": 6.182, "median_bond_angstrom": 2.246}}, "largest_force_left_ev_angstrom": 0.03, "structure_from_learned_potential": {"lattice_angstrom": [[11.586, 0.0, 0.0], [0.0, 11.586, 0.0], [0.0, 0.0, 11.586]], "sites_fractional": [["O", 0.4596, 0.7797, 0.2868], ["In", 0.6713, 0.1275, 0.0854], ["O", 0.3655, 0.0937, 0.4408], ["O", 0.4419, 0.4752, 0.6786], ["In", 0.4246, 0.8553, 0.4697], ["O", 0.1762, 0.1294, 0.2909], ["In", 0.5591, 0.3339, 0.3645], ["O", 0.3864, 0.3329, 0.3136], ["O", 0.7802, 0.1277, 0.5377], ["Lu", 0.2136, 0.2818, 0.9693], ["O", 0.4852, 0.4386, 0.943], ["Lu", 0.2808, 0.8126, 0.2224], ["O", 0.1391, 0.4271, 0.3447], ["Lu", 0.5027, 0.1, 0.5613], ["O", 0.3642, 0.8969, 0.864], ["O", 0.9885, 0.7083, 0.3884], ["O", 0.2494, 0.8596, 0.4201], ["Lu", 0.9994, 0.4942, 0.9893], ["In", 0.806, 0.1562, 0.3629], ["O", 0.7371, 0.3346, 0.3859], ["O", 0.4526, 0.1577, 0.741], ["In", 0.4706, 0.3353, 0.7843], ["In", 0.5475, 0.6154, 0.2289], ["O", 0.7994, 0.1816, 0.1877], ["Lu", 0.8415, 0.2963, 0.8436], ["O", 0.9138, 0.6524, 0.784], ["O", 0.6117, 0.9551, 0.1172], ["O", 0.3108, 0.2609, 0.1162], ["In", 0.5031, 0.577, 0.5478], ["Lu", 0.2676, 0.526, 0.6879], ["O", 0.0795, 0.1975, 0.0673], ["O", 0.1807, 0.4635, 0.0084], ["Lu", 0.51, 0.8559, 0.7452], ["O", 0.9751, 0.6526, 0.0942], ["O", 0.3092, 0.5895, 0.5082], ["Lu", 0.6463, 0.8842, 0.2838], ["O", 0.5754, 0.9583, 0.8961], ["Lu", 0.9471, 0.1118, 0.6145], ["O", 0.6411, 0.7457, 0.8215], ["In", 0.6261, 0.1145, 0.8163], ["O", 0.8264, 0.4048, 0.0119], ["In", 0.044, 0.5693, 0.2573], ["Lu", 0.96, 0.8851, 0.3415], ["O", 0.3894, 0.9503, 0.6275], ["O", 0.1282, 0.428, 0.616], ["O", 0.7408, 0.4832, 0.8145], ["O", 0.6871, 0.7019, 0.3172], ["Lu", 0.6919, 0.8415, 0.9738], ["In", 0.8036, 0.662, 0.1751], ["O", 0.1008, 0.9358, 0.985], ["O", 0.0981, 0.874, 0.7728], ["O", 0.7683, 0.1391, 0.9266], ["O", 0.5602, 0.2721, 0.5319], ["In", 0.972, 0.7922, 0.6761], ["Lu", 0.121, 0.2701, 0.7112], ["O", 0.6601, 0.282, 0.7556], ["O", 0.1777, 0.0965, 0.6657], ["O", 0.9461, 0.2716, 0.3308], ["O", 0.6355, 0.4455, 0.1613], ["O", 0.901, 0.4966, 0.5382], ["O", 0.8957, 0.2999, 0.6509], ["O", 0.0131, 0.3979, 0.8331], ["Lu", 0.8219, 0.368, 0.2035], ["In", 0.1641, 0.0472, 0.1137], ["O", 0.9866, 0.1601, 0.8011], ["O", 0.5082, 0.5175, 0.3791], ["In", 0.3196, 0.5725, 0.9987], ["Lu", 0.4323, 0.0199, 0.0025], ["In", 0.7379, 0.6374, 0.7232], ["O", 0.0805, 0.2113, 0.5266], ["O", 0.0981, 0.665, 0.6273], ["O", 0.8379, 0.8372, 0.186], ["O", 0.015, 0.9764, 0.4874], ["O", 0.2633, 0.7397, 0.0531], ["O", 0.6803, 0.5401, 0.5729], ["In", 0.3052, 0.0427, 0.7658], ["Lu", 0.1856, 0.0585, 0.4791], ["In", 0.2132, 0.8022, 0.8888], ["Lu", 0.744, 0.9388, 0.5564], ["O", 0.8819, 0.9544, 0.6945], ["O", 0.8606, 0.5368, 0.2878], ["O", 0.5765, 0.9548, 0.442], ["Lu", 0.0152, 0.3679, 0.4726], ["O", 0.6612, 0.6662, 0.064], ["O", 0.5268, 0.185, 0.9877], ["O", 0.278, 0.6388, 0.8335], ["O", 0.512, 0.7485, 0.5874], ["O", 0.2783, 0.1056, 0.9355], ["In", 0.6635, 0.495, 0.9752], ["In", 0.1651, 0.7045, 0.4676], ["In", 0.9875, 0.5169, 0.6934], ["Lu", 0.8067, 0.6218, 0.4507], ["O", 0.0034, 0.42, 0.1548], ["O", 0.2027, 0.6511, 0.2896], ["O", 0.5487, 0.2015, 0.2242], ["O", 0.8668, 0.879, 0.9447], ["O", 0.0936, 0.8963, 0.2131], ["O", 0.2743, 0.3401, 0.7937], ["In", 0.0968, 0.2804, 0.228], ["In", 0.9848, 0.8325, 0.0743], ["O", 0.8106, 0.7578, 0.5792], ["O", 0.3347, 0.9892, 0.16], ["In", 0.9752, 0.993, 0.8567], ["Lu", 0.3649, 0.1521, 0.2712], ["Lu", 0.7255, 0.3464, 0.586], ["Lu", 0.474, 0.3408, 0.1106], ["O", 0.3998, 0.5321, 0.1582], ["Lu", 0.3151, 0.4991, 0.3358], ["O", 0.7938, 0.9672, 0.3683], ["O", 0.6203, 0.9942, 0.6748]]}, "structure_after_r2scan": {"lattice_angstrom": [[11.633, 0.11, 0.118], [0.11, 11.386, -0.026], [0.118, -0.026, 11.721]], "sites_fractional": [["O", 0.4552, 0.7752, 0.2826], ["In", 0.6833, 0.1189, 0.0842], ["O", 0.3793, 0.0635, 0.4196], ["O", 0.4504, 0.4861, 0.6836], ["In", 0.4287, 0.8605, 0.4584], ["O", 0.1842, 0.1268, 0.2938], ["In", 0.5439, 0.3158, 0.3668], ["O", 0.3779, 0.3189, 0.287], ["O", 0.7686, 0.1355, 0.5415], ["Lu", 0.2125, 0.2875, 0.9704], ["O", 0.4885, 0.4506, 0.9476], ["Lu", 0.2825, 0.8096, 0.2179], ["O", 0.1363, 0.4215, 0.3537], ["Lu", 0.4572, 0.1089, 0.5889], ["O", 0.3458, 0.9061, 0.8599], ["O", 0.9977, 0.7009, 0.395], ["O", 0.2483, 0.8584, 0.4113], ["Lu", 0.9999, 0.4892, 0.0008], ["In", 0.7992, 0.1552, 0.3638], ["O", 0.7212, 0.3286, 0.3829], ["O", 0.4557, 0.1624, 0.7798], ["In", 0.4743, 0.3461, 0.7927], ["In", 0.5443, 0.6108, 0.2327], ["O", 0.8087, 0.1764, 0.1866], ["Lu", 0.8459, 0.3114, 0.8339], ["O", 0.9134, 0.6782, 0.7697], ["O", 0.6431, 0.9469, 0.1241], ["O", 0.3439, 0.2227, 0.0695], ["In", 0.5071, 0.576, 0.5426], ["Lu", 0.2725, 0.5302, 0.6907], ["O", 0.0884, 0.2018, 0.0801], ["O", 0.1817, 0.4638, 0.0286], ["Lu", 0.4958, 0.8555, 0.7455], ["O", 0.9727, 0.6508, 0.0961], ["O", 0.3127, 0.5813, 0.5046], ["Lu", 0.6697, 0.8803, 0.2876], ["O", 0.5614, 0.9653, 0.9005], ["Lu", 0.9358, 0.1168, 0.6179], ["O", 0.6309, 0.7449, 0.815], ["In", 0.6343, 0.1153, 0.8174], ["O", 0.8278, 0.4031, 0.0152], ["In", 0.0441, 0.5663, 0.2635], ["Lu", 0.9709, 0.8795, 0.358], ["O", 0.3686, 0.9309, 0.6235], ["O", 0.1355, 0.4225, 0.6257], ["O", 0.7539, 0.4935, 0.82], ["O", 0.6824, 0.6915, 0.3183], ["Lu", 0.6772, 0.8392, 0.9703], ["In", 0.801, 0.6545, 0.1768], ["O", 0.0809, 0.9391, 0.9853], ["O", 0.1036, 0.8924, 0.7693], ["O", 0.7911, 0.1314, 0.9123], ["O", 0.5362, 0.2687, 0.5368], ["In", 0.9786, 0.8145, 0.6594], ["Lu", 0.1536, 0.2588, 0.7154], ["O", 0.6621, 0.288, 0.7575], ["O", 0.2707, 0.1404, 0.6242], ["O", 0.9423, 0.2661, 0.3504], ["O", 0.639, 0.4467, 0.1585], ["O", 0.9212, 0.5149, 0.5439], ["O", 0.8842, 0.3063, 0.6449], ["O", 0.0138, 0.4076, 0.8359], ["Lu", 0.8158, 0.3666, 0.2061], ["In", 0.1539, 0.0396, 0.1178], ["O", 0.002, 0.1594, 0.7855], ["O", 0.5027, 0.503, 0.3783], ["In", 0.322, 0.5693, 0.999], ["Lu", 0.4049, 0.0716, 0.9523], ["In", 0.7422, 0.6434, 0.718], ["O", 0.0811, 0.1956, 0.5424], ["O", 0.1126, 0.6769, 0.633], ["O", 0.8503, 0.8244, 0.2171], ["O", 0.0318, 0.9535, 0.5173], ["O", 0.2543, 0.7355, 0.055], ["O", 0.6853, 0.5357, 0.5722], ["In", 0.2441, 0.0021, 0.7408], ["Lu", 0.196, 0.0551, 0.4693], ["In", 0.2027, 0.803, 0.8992], ["Lu", 0.7267, 0.9454, 0.5593], ["O", 0.8666, 0.9624, 0.7052], ["O", 0.8613, 0.534, 0.2933], ["O", 0.587, 0.9444, 0.4391], ["Lu", 0.016, 0.3635, 0.492], ["O", 0.664, 0.6685, 0.0647], ["O", 0.56, 0.2004, 0.9857], ["O", 0.2694, 0.6398, 0.8395], ["O", 0.512, 0.7502, 0.5821], ["O", 0.2343, 0.129, 0.8726], ["In", 0.6676, 0.4996, 0.9755], ["In", 0.1735, 0.701, 0.4679], ["In", 0.0006, 0.5338, 0.6997], ["Lu", 0.8089, 0.6212, 0.4542], ["O", 0.9982, 0.414, 0.1643], ["O", 0.2051, 0.6451, 0.2873], ["O", 0.5551, 0.192, 0.2232], ["O", 0.8525, 0.8786, 0.9609], ["O", 0.0908, 0.8958, 0.217], ["O", 0.282, 0.3668, 0.8048], ["In", 0.0885, 0.2764, 0.2441], ["In", 0.9734, 0.8349, 0.0841], ["O", 0.8104, 0.7696, 0.5687], ["O", 0.3277, 0.9863, 0.1293], ["In", 0.9402, 0.0093, 0.8696], ["Lu", 0.3759, 0.1291, 0.2519], ["Lu", 0.7111, 0.3325, 0.5826], ["Lu", 0.4832, 0.3384, 0.109], ["O", 0.4005, 0.5287, 0.1585], ["Lu", 0.3131, 0.4916, 0.3326], ["O", 0.8085, 0.971, 0.3809], ["O", 0.5951, 0.0002, 0.6747]]}, "run_times": ["r²SCAN and HSE06 on the channel's crystal in our DFT code (4 atoms): 11 s on 16 vCPUs (Intel Xeon).", "melt, quench and vibrations of the glass with PET-MAD, 6 runs (110 atoms): 2,014 to 2,132 s each on 4 vCPUs (AMD EPYC).", "r²SCAN relaxation of the glass in our DFT code, 6 runs (110 atoms): 348 to 1,799 s each on 16 vCPUs (Intel Xeon).", "levels of the glass in our DFT code, once with HSE06 and twice with dielectric-dependent PBE0, 6 runs (110 atoms): 777 to 2,196 s each on 16 vCPUs (Intel Xeon).", "melt and quench of the insulator on the channel with PET-MAD, 10 runs (292 atoms): 897 to 1,682 s each on 16 vCPUs (AMD EPYC, Intel Xeon).", "r²SCAN relaxation of the stack in our DFT code, 10 runs (382 atoms): 546 to 1,204 s each on 16 vCPUs (Intel Xeon)."]}